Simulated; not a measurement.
{"material": "amorphous Mg₀.₅Si₀.₅O₁.₀₉N₀.₂₇ on GaN", "family": "amorphous insulators on GaN and silicon carbide", "design": {"channel": "GaN", "host": "Mg", "guest": "Si", "share": 0.5, "nitrogen": 0.2}, "what": "one cell of amorphous Mg₀.₅Si₀.₅O₁.₀₉N₀.₂₇", "formula": "Mg26N14O57Si26", "method": "Quenched from the melt with the learned potential PET-MAD, which also gave the vibrations, and relaxed with its cell in r²SCAN (our DFT code). The gap with vibrations is from one snapshot, so its difference from the gap at rest is noisy. A gap is at Γ. It passes over one filled level for every 20 anions, and up to as many empty ones that are spread over fewer than ten atoms. The optical permittivity is from r²SCAN in VASP.", "check_against_measurements": {"summary": "Barriers for holes were compared with 18 photoemission values from three groups, mostly of simple oxides on GaN. A change of insulator within one group's values was 0.63 eV off, against 1.03 eV for predicting no change, but among the metal oxides alone it was hardly better than predicting no change. Barriers for electrons failed the same check (1.6 eV off, no better than no change), and oxynitrides, the interface's own dipole and the other properties are unchecked.", "properties": {"barrier for holes": {"bar": "missed, with an error in a change of 0.63 eV, where 0.5 was allowed and predicting no change gives 1.03", "least_change_taken_as_resolved": "0.65 eV"}}, "failed": {"barrier for electrons": "an error in a change of 1.63 eV, against a bar of 0.50 and 1.60 for predicting no change"}}, "known_limit": "Against 12 measured cases on GaN and SiC, ten of this method's conduction edges were within about 0.8 eV, as often high as low. MgO's was about 3 eV too low, and that of an oxide of Al and Ti 1.5 eV too high. So a change in the barrier for electrons between insulators was no better than predicting none.", "caveats": ["By our own rule, a cell is partly crystallised if its cations' strongest Bragg peak is over half a perfect crystal's. Glassy ones have 0.15 to 0.4 of it, and some lie between.", "The hybrid's gaps of these glasses can miss those of real films by about 2 eV either way. Silica's is 9.9 eV against a measured 8.9 (Afanas'ev and Stesmans, 2000), and MgO's barriers on GaN are 2.3 eV for holes and 0.1 for electrons, against a measured 1.2 and 2.8 (Supardan and colleagues, 2019)."], "quench_ps": 14.4, "partly_crystallised": false, "density_g_cm3": 2.577, "optical_permittivity_zz": 2.651, "gap_ev": {"r2scan": 3.311, "hse06": 4.205, "dielectric_dependent_pbe0": 6.044, "dielectric_dependent_pbe0_with_vibrations": 6.06}, "cations": {"Mg": {"anions_around": 4.5, "median_bond_angstrom": 2.024}, "Si": {"anions_around": 4.0, "median_bond_angstrom": 1.66}}, "largest_force_left_ev_angstrom": 0.039, "structure_from_learned_potential": {"lattice_angstrom": [[11.66, 0.0, 0.0], [0.0, 11.66, 0.0], [0.0, 0.0, 11.66]], "sites_fractional": [["Si", 0.2955, 0.0826, 0.8132], ["O", 0.1029, 0.7847, 0.4178], ["Si", 0.5086, 0.2342, 0.3815], ["N", 0.7268, 0.5246, 0.3446], ["Si", 0.2325, 0.6691, 0.1167], ["O", 0.1353, 0.5689, 0.4641], ["O", 0.3922, 0.0265, 0.9055], ["Mg", 0.6509, 0.1713, 0.9388], ["Mg", 0.7821, 0.907, 0.3479], ["O", 0.3777, 0.6421, 0.1227], ["O", 0.6868, 0.4326, 0.6472], ["O", 0.2025, 0.5646, 0.0219], ["Si", 0.8466, 0.61, 0.4002], ["Mg", 0.7518, 0.9995, 0.0774], ["O", 0.42, 0.3218, 0.3186], ["Mg", 0.4505, 0.9382, 0.3917], ["O", 0.0, 0.7857, 0.8861], ["Si", 0.6677, 0.0122, 0.5732], ["O", 0.1661, 0.6792, 0.8037], ["Mg", 0.0187, 0.5298, 0.5845], ["O", 0.5512, 0.6989, 0.2952], ["O", 0.7791, 0.8207, 0.8721], ["O", 0.3964, 0.8505, 0.2522], ["Mg", 0.3629, 0.1457, 0.0403], ["O", 0.5182, 0.2058, 0.0453], ["O", 0.0476, 0.3654, 0.5756], ["Mg", 0.4152, 0.9003, 0.6519], ["O", 0.8242, 0.3167, 0.2794], ["N", 0.4304, 0.158, 0.4839], ["N", 0.4467, 0.8446, 0.0332], ["O", 0.4553, 0.748, 0.6054], ["Mg", 0.9243, 0.5915, 0.1558], ["Si", 0.7353, 0.4175, 0.2395], ["O", 0.9624, 0.6229, 0.714], ["O", 0.7942, 0.4825, 0.1318], ["O", 0.5718, 0.9196, 0.5194], ["Mg", 0.577, 0.8149, 0.174], ["Si", 0.1853, 0.0805, 0.2268], ["O", 0.3283, 0.9491, 0.5051], ["N", 0.7421, 0.4988, 0.872], ["Mg", 0.7973, 0.5637, 0.7082], ["O", 0.4536, 0.3034, 0.6731], ["Si", 0.4522, 0.6179, 0.5549], ["Si", 0.8051, 0.3724, 0.8646], ["N", 0.8368, 0.2674, 0.551], ["O", 0.0237, 0.4592, 0.1255], ["Si", 0.4789, 0.1722, 0.6279], ["O", 0.1192, 0.3705, 0.9405], ["Si", 0.4681, 0.6915, 0.0258], ["O", 0.2779, 0.1953, 0.891], ["Mg", 0.7309, 0.5909, 0.01], ["O", 0.7138, 0.2713, 0.8313], ["Mg", 0.6016, 0.5042, 0.7619], ["Mg", 0.7774, 0.1967, 0.4105], ["O", 0.1512, 0.9834, 0.3241], ["O", 0.7197, 0.1631, 0.1053], ["O", 0.8625, 0.5527, 0.5248], ["N", 0.5518, 0.8765, 0.8047], ["O", 0.8881, 0.3118, 0.9627], ["Si", 0.085, 0.4847, 0.0061], ["Mg", 0.9107, 0.3298, 0.1254], ["O", 0.2249, 0.4034, 0.3493], ["O", 0.0061, 0.1876, 0.7138], ["O", 0.6995, 0.0182, 0.9107], ["O", 0.1807, 0.0051, 0.7937], ["Mg", 0.017, 0.2716, 0.8597], ["Si", 0.6386, 0.6381, 0.3767], ["O", 0.6585, 0.6645, 0.7161], ["N", 0.216, 0.8082, 0.0699], ["N", 0.4364, 0.5407, 0.6778], ["Si", 0.3281, 0.89, 0.1296], ["Si", 0.0316, 0.6585, 0.8263], ["O", 0.0261, 0.9664, 0.5265], ["Mg", 0.0064, 0.9523, 0.1629], ["Mg", 0.5082, 0.7115, 0.7674], ["Mg", 0.3028, 0.5904, 0.8222], ["N", 0.197, 0.6459, 0.2523], ["O", 0.5985, 0.6785, 0.0651], ["O", 0.1903, 0.1406, 0.5438], ["O", 0.0043, 0.565, 0.9266], ["Si", 0.3661, 0.4139, 0.6776], ["O", 0.7294, 0.9283, 0.6757], ["O", 0.6935, 0.9187, 0.2098], ["Mg", 0.642, 0.7714, 0.5919], ["Si", 0.9445, 0.2909, 0.6375], ["O", 0.752, 0.7256, 0.4127], ["Mg", 0.279, 0.3479, 0.9495], ["Si", 0.6023, 0.2181, 0.1561], ["O", 0.3, 0.4217, 0.7995], ["N", 0.6112, 0.1251, 0.6434], ["O", 0.4442, 0.6323, 0.9034], ["Si", 0.6905, 0.9157, 0.8167], ["O", 0.6237, 0.2894, 0.4334], ["N", 0.3689, 0.0853, 0.6825], ["O", 0.553, 0.1517, 0.2727], ["O", 0.9068, 0.3736, 0.7546], ["N", 0.297, 0.0307, 0.1465], ["O", 0.0693, 0.1051, 0.1558], ["O", 0.6194, 0.3543, 0.1925], ["O", 0.2777, 0.4082, 0.5617], ["Mg", 0.7408, 0.4131, 0.4981], ["Mg", 0.7043, 0.2682, 0.6659], ["Mg", 0.0807, 0.0537, 0.6511], ["Si", 0.097, 0.6619, 0.3531], ["N", 0.9586, 0.631, 0.3186], ["O", 0.5857, 0.6155, 0.5021], ["O", 0.9446, 0.9135, 0.3144], ["O", 0.3001, 0.3155, 0.1214], ["N", 0.3685, 0.5888, 0.4423], ["O", 0.8572, 0.7017, 0.0486], ["O", 0.9007, 0.9246, 0.0398], ["Mg", 0.1838, 0.8405, 0.8804], ["Mg", 0.3764, 0.6807, 0.2962], ["O", 0.3434, 0.8306, 0.8139], ["Si", 0.26, 0.4998, 0.4499], ["Mg", 0.1605, 0.2877, 0.4795], ["Si", 0.0542, 0.9159, 0.4047], ["Si", 0.8825, 0.8089, 0.9652], ["Si", 0.4408, 0.8949, 0.8934], ["Si", 0.2945, 0.3135, 0.2588], ["Si", 0.3131, 0.0815, 0.5396], ["O", 0.7489, 0.0342, 0.4609], ["O", 0.2239, 0.1979, 0.3014]]}, "structure_after_r2scan": {"lattice_angstrom": [[11.971, 0.035, -0.01], [0.035, 11.772, -0.062], [-0.01, -0.062, 11.294]], "sites_fractional": [["Si", 0.3005, 0.0789, 0.8179], ["O", 0.096, 0.7867, 0.422], ["Si", 0.5063, 0.2305, 0.3798], ["N", 0.7277, 0.5298, 0.338], ["Si", 0.2354, 0.6712, 0.1186], ["O", 0.1342, 0.5711, 0.4681], ["O", 0.3962, 0.0237, 0.9111], ["Mg", 0.647, 0.1693, 0.9229], ["Mg", 0.7839, 0.9032, 0.3486], ["O", 0.377, 0.6435, 0.13], ["O", 0.6919, 0.4286, 0.6364], ["O", 0.2095, 0.5628, 0.0206], ["Si", 0.8451, 0.612, 0.3978], ["Mg", 0.7508, 0.006, 0.0764], ["O", 0.4154, 0.3215, 0.3288], ["Mg", 0.4469, 0.9468, 0.3932], ["O", 0.9947, 0.7882, 0.8881], ["Si", 0.659, 0.0095, 0.5744], ["O", 0.1628, 0.6818, 0.8079], ["Mg", 0.0162, 0.5241, 0.585], ["O", 0.5525, 0.7069, 0.2961], ["O", 0.7774, 0.8203, 0.8715], ["O", 0.3885, 0.8525, 0.2617], ["Mg", 0.3698, 0.1473, 0.0455], ["O", 0.519, 0.2159, 0.03], ["O", 0.0448, 0.3611, 0.5687], ["Mg", 0.4104, 0.8926, 0.6499], ["O", 0.8193, 0.3224, 0.2797], ["N", 0.4334, 0.1462, 0.4802], ["N", 0.4473, 0.843, 0.0396], ["O", 0.456, 0.7418, 0.6038], ["Mg", 0.929, 0.5944, 0.1462], ["Si", 0.7358, 0.4221, 0.231], ["O", 0.9631, 0.6189, 0.7189], ["O", 0.8014, 0.4845, 0.1254], ["O", 0.5628, 0.9197, 0.5221], ["Mg", 0.5842, 0.8165, 0.1694], ["Si", 0.187, 0.0801, 0.2273], ["O", 0.323, 0.9472, 0.5056], ["N", 0.7449, 0.496, 0.8693], ["Mg", 0.7981, 0.564, 0.7056], ["O", 0.4494, 0.2994, 0.6714], ["Si", 0.4537, 0.6118, 0.5522], ["Si", 0.8091, 0.3716, 0.8623], ["N", 0.8392, 0.2608, 0.5445], ["O", 0.0314, 0.4602, 0.1327], ["Si", 0.4788, 0.168, 0.6299], ["O", 0.1219, 0.3754, 0.9363], ["Si", 0.4656, 0.6914, 0.031], ["O", 0.2816, 0.1921, 0.8948], ["Mg", 0.7303, 0.5959, 0.0061], ["O", 0.7245, 0.2687, 0.8261], ["Mg", 0.6074, 0.4989, 0.7537], ["Mg", 0.7701, 0.1886, 0.4068], ["O", 0.1451, 0.983, 0.3222], ["O", 0.7143, 0.1669, 0.1003], ["O", 0.8633, 0.5503, 0.523], ["N", 0.5517, 0.868, 0.8079], ["O", 0.8925, 0.3147, 0.9639], ["Si", 0.0919, 0.4867, 0.0107], ["Mg", 0.9157, 0.3402, 0.1295], ["O", 0.2228, 0.4046, 0.3477], ["O", 0.0076, 0.1886, 0.7137], ["O", 0.6951, 0.0158, 0.9092], ["O", 0.1874, 0.0045, 0.7969], ["Mg", 0.0175, 0.2758, 0.8604], ["Si", 0.639, 0.6397, 0.3737], ["O", 0.6576, 0.661, 0.7152], ["N", 0.2228, 0.8071, 0.0676], ["N", 0.4455, 0.533, 0.6758], ["Si", 0.3283, 0.8902, 0.1336], ["Si", 0.0313, 0.6625, 0.8314], ["O", 0.0275, 0.9701, 0.5329], ["Mg", 0.0041, 0.9627, 0.1636], ["Mg", 0.5071, 0.7021, 0.7693], ["Mg", 0.2917, 0.5872, 0.8427], ["N", 0.1935, 0.6479, 0.2547], ["O", 0.5952, 0.6758, 0.0626], ["O", 0.1967, 0.1422, 0.5493], ["O", 0.0097, 0.5744, 0.9415], ["Si", 0.3694, 0.4139, 0.6787], ["O", 0.722, 0.9235, 0.6736], ["O", 0.6965, 0.9196, 0.2076], ["Mg", 0.6352, 0.7714, 0.5927], ["Si", 0.9448, 0.2872, 0.6327], ["O", 0.7501, 0.7255, 0.4154], ["Mg", 0.2778, 0.3435, 0.9508], ["Si", 0.6002, 0.2271, 0.1452], ["O", 0.3059, 0.4237, 0.8047], ["N", 0.6087, 0.1237, 0.6496], ["O", 0.4352, 0.6337, 0.9063], ["Si", 0.6857, 0.9099, 0.8175], ["O", 0.6215, 0.2782, 0.4332], ["N", 0.373, 0.0822, 0.6853], ["O", 0.5434, 0.1592, 0.258], ["O", 0.9093, 0.3747, 0.75], ["N", 0.2994, 0.0308, 0.1505], ["O", 0.0759, 0.1082, 0.1514], ["O", 0.621, 0.3616, 0.1847], ["O", 0.2755, 0.4116, 0.5652], ["Mg", 0.7544, 0.4083, 0.4874], ["Mg", 0.7048, 0.2655, 0.656], ["Mg", 0.0879, 0.0573, 0.6565], ["Si", 0.0932, 0.664, 0.3554], ["N", 0.9573, 0.6342, 0.3181], ["O", 0.5829, 0.6099, 0.4974], ["O", 0.9427, 0.9184, 0.3168], ["O", 0.3034, 0.3094, 0.1226], ["N", 0.3655, 0.5855, 0.4409], ["O", 0.8515, 0.7076, 0.0514], ["O", 0.8972, 0.9299, 0.0404], ["Mg", 0.1898, 0.8421, 0.8789], ["Mg", 0.3764, 0.6886, 0.3034], ["O", 0.3449, 0.8339, 0.8121], ["Si", 0.2564, 0.5026, 0.4502], ["Mg", 0.1641, 0.2867, 0.4816], ["Si", 0.0519, 0.9175, 0.4073], ["Si", 0.8791, 0.8128, 0.9666], ["Si", 0.442, 0.8922, 0.8955], ["Si", 0.2945, 0.3113, 0.2637], ["Si", 0.3144, 0.0792, 0.5415], ["O", 0.7387, 0.0296, 0.4596], ["O", 0.2244, 0.1974, 0.3067]]}, "run_times": ["r²SCAN and HSE06 on the channel's crystal in our DFT code (4 atoms): 11 s on 16 vCPUs (Intel Xeon).", "melt, quench and vibrations of the glass with PET-MAD, 6 runs (123 atoms): 3,328 to 4,312 s each on 4 vCPUs (AMD EPYC).", "r²SCAN relaxation of the glass in our DFT code, 6 runs (123 atoms): 94 to 360 s each on 16 vCPUs (AMD EPYC, Intel Xeon).", "levels of the glass in our DFT code, once with HSE06 and twice with dielectric-dependent PBE0, 6 runs (123 atoms): 238 to 524 s each on 16 vCPUs (AMD EPYC, Intel Xeon).", "melt and quench of the insulator on the channel with PET-MAD, 10 runs (309 atoms): 754 to 1,871 s each on 16 vCPUs (AMD EPYC, Intel Xeon).", "r²SCAN relaxation of the stack in our DFT code, 10 runs (399 atoms): 412 to 1,159 s each on 16 vCPUs (AMD EPYC, Intel Xeon)."]}